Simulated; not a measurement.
{"formula": "KZr2F8", "space_group": "C2/m", "property": "electric field gradients and quadrupole couplings", "method": {"name": "r²SCAN", "program": "dft", "known_error": "In our tests on 74 crystals, none a known magnet or with a U, 83 quadrupole couplings lay typically 10% from the measured ones, but small ones can be far off, and in four salts with nearly degenerate d orbitals Fe's Mössbauer splittings were mostly 1.6 to 3 times too large."}, "notes": ["The gradients are for atoms at rest. Vzz is the tensor's principal value of largest size. A coupling is the size of eQVzz/h, for the isotope's tabulated quadrupole moment Q (Stone, IAEA, INDC(NDS)-0833, 2021). A site's number counts its element's sites in the structure's order.", "The gradients are those of the magnetic state, whose order, uneven filling of the orbitals or slight distortion can give a site a gradient or an asymmetry that the structure's symmetry forbids. Where it makes a site's atoms differ, the largest is given. An NQR line leaves out the hyperfine field of that order, which would split it.", "The remaining notes are on the crystal's structure and ground state.", "Without a U, r²SCAN can turn an insulating oxide or halide with moments into a metal.", "r²SCAN can give a metal moments that are too large, or that the real one lacks, and can choose the wrong order."], "caution": "Some of these results are doubtful; see the notes after them.", "values": {"sites": {"K": {"Vzz_1e21_V_per_m2": 0.16, "asymmetry": 0.4, "Vzz_axis": "at 90° to its shortest bond (to F)", "isotope": "39K", "quadrupole_coupling_size_MHz": 0.227, "highest_NQR_line_MHz": 0.117}, "Zr": {"Vzz_1e21_V_per_m2": -1.95, "asymmetry": 0.77, "isotope": "91Zr", "quadrupole_coupling_size_MHz": 8.28, "highest_NQR_line_MHz": 2.28}, "F1": {"Vzz_1e21_V_per_m2": 8.21, "asymmetry": 0.09}, "F2": {"Vzz_1e21_V_per_m2": 6.59, "asymmetry": 0.66}, "F3": {"Vzz_1e21_V_per_m2": 5.48, "asymmetry": 0.53}}}, "structure": {"cell": {"a": 6.701, "b": 10.097, "c": 4.158, "beta": 100.55}, "sites": [["K", "2a", 0, 0, 0], ["Zr", "4h", 0, 0.3203, 0.5], ["F", "4g", 0, 0.2664, 0], ["F", "4i", 0.4066, 0, 0.2332], ["F", "8j", 0.1908, 0.1432, 0.5659]], "relaxed_in": "r²SCAN", "starting_structure": "a calculated one from the Alexandria database"}, "ground_state": {"method": "r²SCAN", "program": "dft", "energy_above_hull_meV_per_atom": 25, "magnetic_order": "ferromagnetic", "kind_of_order_is_decided_in_this_method": false}, "notes_on_the_results": {"notes": ["At Zr, F1, F2 and F3, a coarser mesh of k-points may change the gradient by up to a quarter, or by 0.04 × 10²¹ V/m² where it is small.", "The remaining notes are on the crystal's structure and ground state.", "The magnetic order is undecided, since the lowest states are too close to rank with confidence.", "The ground state's Fermi level lies about 0.6 eV above a gap of about 5.8 eV, with 1 electron between them for every 11 atoms."]}, "run_times": {"this_property": ["r²SCAN single point with electric field gradients, 2 runs (11 atoms, spin-polarised): 23 s (648 k-points) and 2.1 min (1,500 k-points) on 16 vCPUs."]}}